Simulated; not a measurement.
{"formula": "Cr3Co5", "space_group": "Cmmm", "property": "relaxed structure and formation energy", "method": {"name": "r²SCAN", "program": "dft", "known_error": "On magnetic metals in our tests, it missed measured formation enthalpies by 0.08 eV per atom and volumes by 2% on average. Its competing phases and elements may have used any of our builds. Put on one zero, their energies agreed within 0.13 meV per atom in nine of ten, but about one magnetic run in fifty ended in another state."}, "notes": ["A learned potential took the relaxation's first steps, and DFT finished it. No distortion of lower symmetry was looked for, except any that an order of spins or orbitals brings, so the crystal may be unstable against one.", "The hull is built from a list of measured and predicted phases of these elements, in the same method. Most of those were relaxed by a learned potential and then loosely by DFT, which in a few left the potential's cell as it was.", "In our tests the cohesive energies of 22 transition metals missed by 0.4 eV per atom on average, and a compound carries its elements' errors in proportion.", "The states at the Fermi level are averaged over about 0.1 eV.", "A label such as Cr1 counts that element's sites, in the structure's order.", "Our list of phases has no other structure of this formula, so none was compared.", "r²SCAN puts the magnetic metals Cr, Fe and Co too low in energy beside many of their compounds, so one that has been made can seem unstable, most of all where that element is among its competing phases. In our tests, the formation energies of CoSb, Co₂P, Zr₂Co, HfCo₂, FeGe, FeSi and Cr₃Si lay about 0.1 to 0.2 eV per atom above measured ones, but those of Pt's alloys with Cr or Fe (CrPt₃, FePt, FePt₃ and Fe₃Pt) lay about as far below.", "r²SCAN can give a metal moments that are too large, or that the real one lacks, and can choose the wrong order.", "r²SCAN's large moments on Cr made several metals' volumes over 5% too large in our tests."], "structure": {"cell": {"a": 7.007, "b": 7.46, "c": 3.557}, "sites": [["Cr", "2a", 0, 0, 0], ["Cr", "4h", 0.245, 0, 0.5], ["Co", "2b", 0.5, 0, 0], ["Co", "4e", 0.25, 0.25, 0], ["Co", "4j", 0, 0.2636, 0.5]], "relaxed_in": "r²SCAN", "before_relaxation": {"source": "a calculated one from the Alexandria database", "space_group": "Cmmm", "cell": {"a": 6.992, "b": 7.053, "c": 3.517}, "sites": [["Cr", "2a", 0, 0, 0], ["Cr", "4h", 0.2509, 0, 0.5], ["Co", "2b", 0.5, 0, 0], ["Co", "4e", 0.25, 0.25, 0], ["Co", "4j", 0, 0.2526, 0.5]]}}, "values": {"formation_energy_eV_per_atom": 0.173, "energy_above_hull_meV_per_atom": 173, "cohesive_energy_eV_per_atom": 4.09, "band_gap_eV": 0.0, "states_at_fermi_level_per_eV_per_atom": 0.59, "unenhanced_sommerfeld_coefficient_mJ_per_K2_per_mol_of_atoms": 1.38, "density_g_per_cm3": 8.05, "volume_Å3_per_atom": 11.62, "magnetic_order": "ferrimagnetic", "kind_of_order_is_decided_in_this_method": true, "net_moment_μB_per_formula_unit": 4.6, "dimensions_of_bonding": 3, "is_polar": false, "nearest_neighbours_Å": {"Cr–Cr": 2.47, "Co–Co": 2.5}, "neighbours": {"Cr1": "4 Cr at 2.47 Å and 8 Co (4 at 2.56 and 4 at 2.65 Å) [cuboctahedron]", "Cr2": "2 Cr at 2.47 Å and 10 Co at 2.51 to 2.61 Å [cuboctahedron]", "Co1": "8 Co (4 at 2.50 and 4 at 2.56 Å) and 4 Cr at 2.52 Å [cuboctahedron]", "Co2": "6 Co (4 at 2.50 and 2 at 2.56 Å) and 6 Cr (2 at 2.56 and 4 at 2.58 Å) [cuboctahedron]", "Co3": "6 Co at 2.50 Å and 6 Cr (2 at 2.51, 2 at 2.61 and 2 at 2.65 Å) [cuboctahedron]"}, "lowest_mixture_of_other_formulas": [{"formula": "Co", "share_of_atoms": 0.625}, {"formula": "Cr", "share_of_atoms": 0.375}], "energy_above_that_mixture_meV_per_atom": 173}, "notes_on_the_results": {"notes": ["The formation energy is relative to antiferromagnetic bcc Cr and ferromagnetic fcc Co (lower in r²SCAN than its usual form)."]}, "run_times": {"relaxation_and_ground_state": ["The learned potential PET-OMat, first guess at the structure, which DFT may not use (8 atoms): 6 s on 4 vCPUs (Intel Xeon).", "r²SCAN single point (8 atoms, 120 k-points, spin-polarised): 2.4 min on 4 vCPUs (AMD EPYC).", "r²SCAN relaxation, 5 runs (spin-polarised): from 14 s (8 atoms, 432 k-points, 4 steps) to 92 s (16 atoms, 216 k-points, 15 steps) on 16 vCPUs (AMD EPYC), summing to 3.1 min.", "r²SCAN single point, 24 runs (8 atoms, 512 k-points, light settings): from 8 s to 48 s (spin-polarised) on 4 vCPUs (AMD EPYC), summing to 12 min.", "r²SCAN single point, 32 runs (spin-polarised): from 12 s (8 atoms, 512 k-points, light settings) to 68 s (16 atoms, 256 k-points, light settings) on 16 vCPUs (AMD EPYC), summing to 15 min.", "r²SCAN single point with band energies (8 atoms, 882 k-points, bands at 382 k-points, spin-polarised): 30 s on 16 vCPUs (AMD EPYC).", "Together these used 6.0 vCPU-hours."]}}